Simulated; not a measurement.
{"formula": "Cr2GaC", "space_group": "P6_3/mmc", "property": "relaxed structure and ground state", "method": {"name": "r²SCAN", "program": "dft", "in_general": "The crystal is relaxed with density functional theory in a plane-wave PAW code, using r²SCAN, a meta-GGA functional, with spin. DFT starts from a learned potential's guess (PET-MAD or PET-OMat) where that lies near the starting structure, and from the starting structure too where the guess goes far. A few collinear magnetic orders are tried wherever a moment survives, and the relaxation keeps the starting symmetry unless such an order lowers it. All this is at 0 K, for perfectly ordered crystals, without zero-point energy, spin–orbit coupling, a Hubbard U or long-range dispersion forces.", "caveats": ["In our tests r²SCAN made most magnetic metals' net moments too large, a few by over half. A weak moment can be several times too large, and even a large one may not be real.", "r²SCAN puts the magnetic metals Cr, Fe and Co too low in energy beside many of their compounds, so one that has been made can seem unstable, most of all where that element is among its competing phases. In our tests, the formation energies of CoSb, Co₂P, Zr₂Co, HfCo₂, FeGe, FeSi and Cr₃Si lay about 0.1 to 0.2 eV per atom above measured ones, but those of Pt's alloys with Cr or Fe (CrPt₃, FePt, FePt₃ and Fe₃Pt) lay about as far below."]}, "notes": ["r²SCAN puts the magnetic metals Cr, Fe and Co too low in energy beside many of their compounds, so one that has been made can seem unstable, most of all where that element is among its competing phases. In our tests, the formation energies of CoSb, Co₂P, Zr₂Co, HfCo₂, FeGe, FeSi and Cr₃Si lay about 0.1 to 0.2 eV per atom above measured ones, but those of Pt's alloys with Cr or Fe (CrPt₃, FePt, FePt₃ and Fe₃Pt) lay about as far below.", "In our tests r²SCAN made most magnetic metals' net moments too large, a few by over half. A weak moment can be several times too large, and even a large one may not be real."], "values": {"volume_Å3_per_atom": 11.86, "density_g_per_cm3": 6.5, "formation_energy_eV_per_atom": -0.105, "cohesive_energy_eV_per_atom": 4.46, "band_gap_eV": 0.0, "magnetic_order": "antiferromagnetic", "net_spin_moment_μB_per_formula_unit": 0.0, "largest_atomic_spin_moment_μB": 1.84}, "structure": {"cell": {"a": 2.963, "c": 12.474}, "sites": [["Cr", "4f", "1/3", "2/3", 0.5834], ["Ga", "2c", "1/3", "2/3", 0.25], ["C", "2a", 0, 0, 0]], "relaxed_in": "r²SCAN", "starting_structure": "a calculated one from the Materials Project", "before_relaxation": {"space_group": "P6_3/mmc", "cell": {"a": 2.843, "c": 12.421}, "sites": [["Cr", "4f", "1/3", "2/3", 0.5855], ["Ga", "2c", "1/3", "2/3", 0.25], ["C", "2a", 0, 0, 0]]}}, "notes_on_the_results": {"notes": ["Relaxed Cr₂GaC: space group P6_3/mmc, 8 atoms in the primitive cell, 11.86 Å³ per atom, 6.50 g/cm³", "Neighbours: Cr has 3 C at 2.00 Å, 3 Ga at 2.69 Å and 9 Cr (3 at 2.69 and 6 at 2.96 Å). Ga has 6 Cr at 2.69 Å and 6 Ga at 2.96 Å [anticuboctahedron]. C has 6 Cr at 2.00 Å [CCr₆ octahedron, angles 85 to 95°].", "Formation energy: −0.105 eV per atom, from antiferromagnetic bcc Cr (space group Im-3m), α-Ga (space group Cmce) and graphite (space group P6_3/mmc).", "Magnetism: antiferromagnetic, with no net moment. Spins are opposed in all of the Cr–Cr pairs at 2.69 Å and in none at 2.96 Å. The spins form (001) layers 2.1 to 4.2 Å apart, two up and two down. The moments within atomic spheres, whose radii are about 0.4 of each atom's shortest bond and so grow with it, are Cr ±1.84, Ga ±0.10 μB.", "This is the lowest state found from 15 collinear starts. On the structure relaxed from parallel spins, rougher runs with fewer k-points give the states these energies in meV per Cr, by the share of Cr–Cr pairs that are opposed: this order (all at 2.64 Å and none at 4.15 Å), −91; 2/3 at 2.64 Å and none at 4.15 Å (1.3 μB on Cr), −51; 1/3 at 2.64 Å and none at 4.15 Å (1.1 μB on Cr), −0.8; parallel (1.3 μB on Cr), 0. With each relaxed and with the full k-points, this state lies 102 meV per Cr below parallel spins. The list leaves out further states, from +1.9 up.", "Band gap (r²SCAN): none, so it is a metal. The density of states at the Fermi level, averaged over about 0.1 eV, is 0.37 per eV per atom."]}, "run_times": {"this_calculation": ["r²SCAN single point, 20 runs: from 4 s (8 atoms, 432 k-points, spin-polarised, light settings) to 68 s (8 atoms, 1,156 k-points, spin-polarised) on 4 vCPUs, summing to 5.7 min.", "r²SCAN relaxation, 6 runs (spin-polarised): from 26 s (8 atoms, 507 k-points, 6 steps) to 66 s (16 atoms, 216 k-points, 7 steps) on 4 vCPUs, summing to 3.9 min.", "r²SCAN relaxation, 2 runs (spin-polarised): 10 s (8 atoms, 507 k-points, 5 steps) and 21 s (16 atoms, 180 k-points, 9 steps) on 16 vCPUs (AMD EPYC).", "r²SCAN relaxation, with its SCF unconverged (8 atoms, 507 k-points, spin-polarised): 2.5 min on 4 vCPUs (Intel Xeon 6975P-C).", "r²SCAN relaxation (8 atoms, 507 k-points, spin-polarised, 6 steps): 2.2 min on 16 vCPUs (AMD EPYC).", "r²SCAN single point with band energies (8 atoms, 1,156 k-points, bands at 216 k-points, spin-polarised): 14 s on 16 vCPUs (AMD EPYC).", "Together these used 96 vCPU-minutes."]}}